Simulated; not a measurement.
{"formula": "WO2Cl2", "space_group": "Pmc2_1", "property": "Seebeck coefficient against doping and temperature", "of": {"carriers": "holes"}, "method": {"name": "Boltzmann equation at a constant relaxation time, on HSE06's bands with spin–orbit coupling, as our own script fitted them to its levels and r²SCAN's", "program": "The DFT code and BoltzTraP2 26.3.1", "known_error": "In our only tests with gaps over 1 eV in r²SCAN, on three oxides and TiCoSb, whose gaps reach 2.2 eV, it fell short of all 14 measured coefficients, typically by a third."}, "notes": ["BoltzTraP2 interpolated the bands from 257 k-points that symmetry leaves distinct, and misses further points near the edges by about 3 meV.", "Each mass is that of one parabolic band with as many holes and the same conductivity or Seebeck coefficient.", "The values without an axis are for grains of all orientations side by side.", "While one sign of carrier conducts, the coefficient depends on how the relaxation time changes with energy, and not on its length. The second set of values has scattering in proportion to the density of states, which in doped crystals missed measurements by more, nearly always falling short, and sometimes had the wrong sign.", "Doping only moves the Fermi level in the static crystal's bands, which is crude at 10²¹ per cm³. Phonon drag and polarons are left out, and whether the crystal can be so doped or so heated isn't calculated.", "The remaining notes are on the crystal's structure and ground state.", "The gap in r²SCAN+rVV10 is typically 20 to 30% too narrow, by our tests."], "caution": "Some of these results are doubtful; see the notes after them.", "structure": {"cell": {"a": 7.978, "b": 3.865, "c": 7.623}, "sites": [["W", "2a", 0, 0.0554, 0], ["O", "2a", 0, 0.0071, 0.2308], ["O", "2a", 0, 0.4925, 0.483], ["Cl", "4c", 0.2838, 0.0165, 0.4664]], "relaxed_in": "r²SCAN+rVV10", "starting_structure": "a calculated one from the Materials Project"}, "values": {"net_doping_per_cm3": [1e+18, 1e+19, 1e+20, 1e+21], "seebeck_coefficient_microvolt_per_K": {"300 K": [705, 507, 315, 152], "600 K": [812, 614, 416, 225], "900 K": [859, 660, 462, 266]}, "seebeck_coefficient_with_scattering_by_density_of_states_microvolt_per_K": {"300 K": [597, 399, 208, 56], "600 K": [720, 522, 325, 142], "900 K": [789, 591, 394, 203]}, "seebeck_coefficient_by_axis_microvolt_per_K": {"a": {"300 K": [717, 520, 328, 168], "600 K": [825, 626, 429, 236], "900 K": [865, 666, 468, 271]}, "b": {"300 K": [816, 618, 425, 238], "600 K": [882, 684, 485, 285], "900 K": [908, 709, 511, 311]}, "c": {"300 K": [685, 487, 294, 125], "600 K": [781, 583, 385, 193], "900 K": [830, 631, 433, 238]}}, "conductivity_over_relaxation_time_1e18_per_ohm_m_s": {"300 K": [0.013, 0.13, 1.3, 11], "600 K": [0.0087, 0.087, 0.86, 8.0], "900 K": [0.0063, 0.063, 0.63, 5.9]}, "conductivity_over_relaxation_time_by_axis_1e18_per_ohm_m_s": {"a": {"300 K": [0.011, 0.11, 1.1, 10], "600 K": [0.0084, 0.084, 0.84, 7.9], "900 K": [0.0064, 0.064, 0.63, 6.1]}, "b": {"300 K": [0.0031, 0.031, 0.33, 4.3], "600 K": [0.0044, 0.044, 0.44, 4.6], "900 K": [0.0042, 0.042, 0.42, 4.2]}, "c": {"300 K": [0.025, 0.25, 2.4, 19], "600 K": [0.013, 0.13, 1.3, 11], "900 K": [0.0084, 0.084, 0.83, 7.6]}}, "fermi_level_below_the_valence_band_top_eV": {"300 K": [-0.14, -0.08, -0.01, 0.06], "600 K": [-0.36, -0.24, -0.12, 0.01], "900 K": [-0.6, -0.42, -0.25, -0.06]}, "conductivity_mass_in_electron_masses": {"300 K": [2.1, 2.1, 2.2, 2.5], "600 K": [3.2, 3.2, 3.3, 3.5], "900 K": [4.5, 4.5, 4.5, 4.7]}, "seebeck_mass_in_electron_masses": {"300 K": [5.1, 5.2, 5.3, 6.2], "600 K": [5.9, 5.9, 5.9, 5.9], "900 K": [5.6, 5.6, 5.6, 5.6]}, "highest_power_factor_over_relaxation_time_1e10_W_per_m_K2_s": {"300 K": 26, "600 K": 40, "900 K": 42}, "doping_at_that_power_factor_per_cm3": {"300 K": 1e+21, "600 K": 1e+21, "900 K": 1e+21}, "seebeck_coefficient_at_that_power_factor_microvolt_per_K": {"300 K": 152, "600 K": 225, "900 K": 266}, "gap_of_these_bands_eV": 3.13}, "ground_state": {"method": "r²SCAN+rVV10", "program": "dft", "energy_above_hull_meV_per_atom": 17, "magnetic_order": "none"}, "notes_on_the_results": {"notes": ["The bands are r²SCAN's, corrected by a fit to HSE06's own levels at 42 k-points. Near the edges the fit misses a point that is left out of it by about 6 meV, on average.", "The bands have a gap of 3.13 eV, against a gap of 2.39 eV in r²SCAN with spin–orbit coupling.", "Within 0.3 eV of their top, the valence bands have maxima at the zone-boundary point k = (0.5, 0.5, 0) (one valley), at the zone-boundary point k = (0.5, 0, 0) (one valley, in one spin–orbit branch, 0.04 eV lower), at the zone-boundary point k = (0.5, 0, 0) (one valley, 0.07 eV lower), at the zone-boundary point k = (0, 0.5, 0.5) (one valley, shared by 2 bands, 0.07 eV lower) and further off at other points. Here k is in the reciprocal axes of the conventional cell. Valleys with a barrier of under 15 meV between them count as one. Where the coupling parts the spins, a valley that is named for a point may lie beside it.", "The highest power factor is sought among the dopings of 10¹⁷ to 10²¹ per cm³ that give the coefficient the carriers' own sign, and leave the Fermi level within 0.5 eV of the gap. At 300, 600 and 900 K it is still rising at one of those limits.", "The remaining notes are on the crystal's structure and ground state.", "The crystal lies 17 meV per atom above another structure of this formula, one from our own calculations in space group Cc."]}, "run_times": {"this_property": ["r²SCAN single point, 2 runs (10 atoms): 11 s (40 k-points) and 18 s (160 k-points) on 4 vCPUs (AMD EPYC).", "r²SCAN single point with band energies, 2 runs (10 atoms, 40 k-points): 12 s (bands at 20 k-points) and 24 s (bands at 69 k-points) on 4 vCPUs (AMD EPYC).", "r²SCAN+SOC single point with band energies, 5 runs (10 atoms, 40 k-points): from 7 s (bands at 12 k-points) to 56 s (bands at 132 k-points) on 16 vCPUs (Intel Xeon), summing to 2.2 min.", "Gaussian-process model of a hybrid's correction to the bands, 3 runs: 2 to 3 s each on 4 vCPUs, summing to 7 s.", "HSE06+SOC single point with band energies, 2 runs (10 atoms, 45 k-points, light settings): 2.8 min (bands at 12 k-points) and 3.2 min (bands at 18 k-points) on 16 vCPUs (Intel Xeon).", "BoltzTraP2, band interpolation and Boltzmann transport (10 atoms, 28 bands, 257 irreducible k-points): 8 s on 4 vCPUs (Intel Xeon).", "BoltzTraP2, band interpolation and search for valleys (10 atoms, 28 bands, 257 irreducible k-points): 3 s on 4 vCPUs (Intel Xeon).", "Together these used 2.2 vCPU-hours."]}}